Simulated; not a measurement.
{"formula": "VO(S2O7)(SO4)", "space_group": "P-1", "property": "a calculation that gave no result", "of": {"calculation": "a fit to the energies of spin orders", "settings": {"transition": "Curie"}}, "method": {"name": "a fit to the energies of spin orders, for the crystal as relaxed in r²SCAN+rVV10", "program": "The DFT code for the ground state"}, "notes": ["The remaining notes are on the crystal's structure and ground state.", "By the formula's charges, its anions' p bands have holes, which r²SCAN+rVV10 tends to spread too far. A real crystal would probably trap those, on single anions or between two, and so have a wider gap.", "r²SCAN+rVV10 can choose the wrong magnetic order, or give one to a crystal that really has none."], "caution": "The crystal's structure or ground state is in some doubt; see the notes after the results.", "structure": {"cell": {"a": 5.075, "b": 8.559, "c": 9.418, "alpha": 83.07, "beta": 82.68, "gamma": 87.74}, "sites": [["V", "2i", 0.2384, 0.2739, 0.194], ["S", "2i", 0.1492, 0.2106, 0.7387], ["S", "2i", 0.2258, 0.6936, 0.0361], ["S", "2i", 0.305, 0.7132, 0.6111], ["O", "2i", 0.1091, 0.2058, 0.5924], ["O", "2i", -0.017, 0.244, 0.051], ["O", "2i", 0.0465, 0.6439, 0.6956], ["O", "2i", 0.1687, 0.7737, 0.1797], ["O", "2i", 0.2308, 0.5258, 0.0691], ["O", "2i", 0.2345, 0.1002, 0.2612], ["O", "2i", 0.2779, 0.3447, 0.7747], ["O", "2i", 0.2962, 0.8817, 0.5995], ["O", "2i", 0.2525, 0.0645, 0.8092], ["O", "2i", 0.362, 0.6386, 0.483], ["O", "2i", 0.4839, 0.7595, 0.9755], ["O", "2i", 0.4948, 0.3526, 0.2824]], "relaxed_in": "r²SCAN+rVV10", "starting_structure": "a calculated one from the Alexandria database"}, "ground_state": {"method": "r²SCAN+rVV10", "program": "dft", "energy_above_hull_meV_per_atom": 50, "magnetic_order": "ferromagnetic", "kind_of_order_is_decided_in_this_method": false}, "notes_on_the_results": {"notes": ["The calculation in r²SCAN+rVV10 gave no ordering temperature. The couplings were to be fitted to the energies of collinear orders. 14 runs were made, in cells of up to 64 atoms, of which 10 are left out, for moments that changed their sizes or directions. The k-meshes have 27 to 54 points. That leaves too few to fix the couplings, so there are no values. Spins that turn over or change size with their order don't follow a Heisenberg model.", "The remaining notes are on the crystal's structure and ground state.", "The crystal's relaxation moved far from the starting structure.", "The magnetic order is undecided, since the lowest states are too close to rank with confidence.", "The gap depends on the order: in r²SCAN+rVV10 and on the same k-points, another state, with opposed spins and no net moment, has a gap that is 0.06 eV wider."]}, "run_times": {"this_calculation": ["r²SCAN+rVV10 single point, 14 runs (spin-polarised): from 17 s (32 atoms, 54 k-points) to 42 s (64 atoms, 3×3×3 k-mesh) on 16 vCPUs (AMD EPYC), summing to 7.3 min."]}}